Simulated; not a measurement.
{"formula": "Y6ScZn2", "space_group": "C2/m", "property": "magnetic moments under pressure", "method": {"name": "r²SCAN, from cells of slightly less and more volume with the shape and atoms relaxed, at 0 K", "program": "dft", "known_error": "In our tests of r²SCAN on three strongly magnetic metals, the net moment's fall with pressure was within 12% of the measured one in two of them, but three times too small in YFe₂, and in 29 crystals whose d ln m/d ln V was 1 or more, another meta-GGA found no magnetic order in half, and typically differed by a factor of two in the rest."}, "caution": "The crystal's structure or ground state is in some doubt; see the notes after the results.", "structure": {"cell": {"a": 12.284, "b": 3.611, "c": 11.996, "beta": 111.9}, "sites": [["Y", "4i", 0.0413, 0, 0.3141], ["Y", "4i", 0.3171, 0, 0.1206], ["Y", "4i", 0.3317, 0, 0.4077], ["Sc", "2a", 0, 0, 0], ["Zn", "4i", 0.3466, 0, 0.816]], "relaxed_in": "r²SCAN", "starting_structure": "a calculated one from the Alexandria database"}, "values": {"log_moment_slope_with_log_volume": 3.27, "hydrostatic_bulk_modulus_GPa": 47.4}, "ground_state": {"method": "r²SCAN", "program": "dft", "energy_above_hull_meV_per_atom": 67, "magnetic_order": "ferromagnetic"}, "notes_on_the_results": {"notes": ["With 2% less and more volume (steps of 0.02 in ln V), and the shape and atoms relaxed, in the same magnetic order, the pressure changes by +0.98 and −0.92 GPa, which is a bulk modulus of 47.4 GPa. Each 1% of volume changes a by 0.35%, b by 0.28% and c by 0.33%, and the angles too.", "The integral of the spin density's size, which is 0.20 μB per atom, changes by −6.85% when squeezed and by +6.24% when stretched, so d ln m/d ln V is 3.27. The net moment changes by −0.041 and +0.042 μB per formula unit.", "The remaining notes are on the crystal's structure and ground state.", "DFT often gives a metal weak moments that the real one lacks, so this one's may not be real."]}, "run_times": {"this_property": ["r²SCAN relaxation in a fixed cell, 7 runs (9 atoms, 432 k-points, spin-polarised): from 71 s (3 steps) to 4.0 min (4 steps) on 16 vCPUs, summing to 16 min."]}}